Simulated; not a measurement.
{"formula": "LaMg4Ga2", "space_group": "Cmmm", "property": "Bader charges", "method": {"name": "r²SCAN, with Bader's analysis of an all-electron density by linearised augmented plane waves (LAPW), on the structure that was relaxed by PAW", "program": "The DFT code, after a first analysis in the DFT code", "known_error": "LAPW is used since a first analysis by PAW showed a very flat density between the atoms. There a small change of the density can create, remove or multiply the electrons outside the atoms, and the DFT code warns that even a small error or strain can change an atom's charge by over 1 e. We give no figure for LAPW's own error, and these values are for one functional, one volume and one k-mesh, and for its default basis. A larger basis can still change or remove a faint maximum."}, "notes": ["Sites are numbered by element in the order of the structure's list, and are given only where an element's atoms differ by 0.05 e or more.", "A Bader charge is not an oxidation state: in a salt it's usually smaller, and in an alloy it also counts how the atoms share the space.", "Our own script averages the atoms' charges, and gives any maximum of the density on a bond between two like atoms of a non-metal or metalloid to those atoms.", "Electrons between the atoms, as in an electride, count as an atom's unless the density has a maximum there."], "structure": {"cell": {"a": 4.457, "b": 16.194, "c": 4.434}, "sites": [["La", "2a", 0, 0, 0], ["Mg", "4i", 0, 0.3205, 0], ["Mg", "4j", 0, 0.1773, 0.5], ["Ga", "4j", 0, 0.4236, 0.5]], "relaxed_in": "r²SCAN", "starting_structure": "a calculated one from the Alexandria database"}, "values": {"mean_charges_e": {"La": 1.4, "Mg": 0.84, "Ga": -2.38}, "charges_of_unlike_sites_e": {"Mg1": 0.73, "Mg2": 0.95}, "mean_basin_volumes_Å3": {"La": 25.5, "Mg": 14.1, "Ga": 39.1}}, "ground_state": {"method": "r²SCAN", "program": "dft", "energy_above_hull_meV_per_atom": 6, "magnetic_order": "none"}, "notes_on_the_results": {"notes": ["LAPW finds no maxima of the density that belong to no atom, but a small change of the density could create some.", "A run by PAW on the same build, with a cutoff of 700 eV, has no electrons outside the atoms, and the same charges within 0.01 e."]}, "run_times": {"this_property": ["r²SCAN single point with Bader charges (7 atoms, 512 k-points): 32 s on 4 vCPUs (AMD EPYC).", "r²SCAN all-electron LAPW single point with Bader charges (7 atoms, 512 k-points): 2.2 min on 4 vCPUs (Intel Xeon).", "r²SCAN single point with Bader charges (7 atoms, 512 k-points, 700 eV cutoff): 33 s on 4 vCPUs (Intel Xeon).", "Together these used 13 vCPU-minutes."]}}